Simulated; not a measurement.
{"formula": "Ca5(PO4)3", "space_group": "P6_3/m", "property": "orbital make-up of the electronic states", "method": {"name": "r²SCAN, with Löwdin's projections of the states", "program": "our DFT code", "known_error": "In our tests on 61 crystals, our DFT code and VASP agreed within 0.05 eV on a centre and 1 point on a share nine times in ten, but another choice of orbitals often changes a share by 10 to 60% of itself, and typically moves a centre by 0.1 eV, or by 0.3 for an early metal's d and 0.7 for a metal's p."}, "notes": ["Our DFT code projects the states on free atoms' orbitals, made orthogonal by Löwdin's method, and our own script averages over energy, so counts and shares are approximate.", "A shell's centre is the mean energy of the middle 80% of its filled states, over all its element's atoms, and its marks are the means around their 10% and 90% points. Its count includes its share of the bonds, so a formally empty shell has one too.", "What a shell has below the lowest energy that is counted, as in the 2s bands of N, O and F, is left out, so its count can be short.", "Energies are from the Fermi level, and states are counted down to −12 eV. A shell may have gaps between its marks, so its centre is a mean and needn't be a level. Weight in a distant band can pull a mark far out, and the centre too.", "Densities of states are of both spins, and are converged to about 5%, except beside narrow peaks and in dips. Those at the Fermi level are averaged over about 0.1 eV, so beside a steep edge they take in its tail.", "The empty d shell of Ca is projected on for the shares, and not for the counts.", "The d shell of Ca is wide enough to take in part of the neighbours' states, so its weight at the Fermi level can be too high."], "caution": "Some of these results are doubtful; see the notes after them.", "values": {"filled_shells": {"P 3p": {"electrons_per_atom": 1.0, "centre_eV": -9.17, "lower_mark_eV": -9.7, "upper_mark_eV": -7.6}, "O 2p": {"electrons_per_atom": 5.2, "centre_eV": -6.86, "lower_mark_eV": -9.9, "upper_mark_eV": -4.9}}, "states_at_the_fermi_level_per_eV_per_atom": 0.05, "mean_states_per_eV_per_atom_in_ranges_from_the_fermi_level": {"−1.5 to 0 eV": 0.033, "−0.3 to 0 eV": 0.049, "0 to 0.3 eV": 0.038, "0 to 1.5 eV": 0.033}, "shares_at_the_fermi_level_percent": {"Ca 3d": 41, "O 2p": 6, "the rest": 53}, "states_at_the_fermi_level_per_eV_per_atom_of_its_element": {"Ca 3d": 0.083, "P 3p": 0.001, "O 2p": 0.005}}, "structure": {"cell": {"a": 9.514, "c": 6.766}, "sites": [["Ca", "4f", "1/3", "2/3", 0.0024], ["Ca", "6h", -0.0023, 0.2499, 0.25], ["P", "6h", 0.4035, 0.3718, 0.25], ["O", "6h", 0.1522, 0.6631, 0.25], ["O", "6h", 0.5344, 0.1259, 0.25], ["O", "12i", 0.0869, 0.3474, 0.567]], "relaxed_in": "r²SCAN", "starting_structure": "a calculated one from the Materials Project"}, "ground_state": {"method": "r²SCAN", "program": "our DFT code", "energy_above_hull_meV_per_atom": 39, "magnetic_order": "none"}, "notes_on_the_results": {"notes": ["Within 1.5 eV of the Fermi level the density of states, per eV and atom and averaged over about 0.1 eV, is highest (0.11) at −0.55 eV. It stays above half of that from −0.68 to −0.28 eV. Unaveraged, it is under 0.002, as in a gap or a very light band, from about −4.53 to −0.78 eV.", "The rest of the states lies in shells that aren't named, such as most elements' outer s, or in no orbital, as between the atoms. At the Fermi level it is so large that the named shells are a poor description. Most metals' empty p shells aren't projected on, so their neighbours' counts and shares take in part of that weight.", "The remaining notes are on the crystal's structure and ground state.", "The ground state's Fermi level lies about 0.8 eV above a gap of about 3.8 eV, with 2 electrons between them for every 40 atoms."]}, "run_times": {"this_property": ["Our DFT code, r²SCAN single point with density of states, 2 runs (40 atoms, 150 k-points, 640-point k-mesh for the density of states): 53 to 60 s each on 16 vCPUs (AMD EPYC).", "Of these, the runs added for the analysis of the shells (methods run: r²SCAN) used 16 vCPU-minutes.", "Of these, the runs added for the analysis of the Fermi level (methods run: r²SCAN) used 14 vCPU-minutes.", "A calculation may also rest on runs that weren't added for it."]}}